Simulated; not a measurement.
{"title": "A matched pair for the selective deposition of Ru: Ru(EtCp)₂, with SiMe₂(NMe₂)₂ as the inhibitor, on Ru(0001) and on ZrO₂", "precursor": "Ru(EtCp)₂ [bis(ethylcyclopentadienyl)ruthenium]", "inhibitor": "SiMe₂(NMe₂)₂ [bis(dimethylamino)dimethylsilane]", "co-reactant": "H₂ [hydrogen]", "series": ["Selective deposition: Ru(EtCp)₂ [bis(ethylcyclopentadienyl)ruthenium], after each inhibitor, on two surfaces. The first is bare Ru(0001), and the second is hydroxylated monoclinic ZrO₂(-111), with 4.5 bridging OH per nm²", "Selective deposition: Ru(EtCp)₂ [bis(ethylcyclopentadienyl)ruthenium], after SiMe₂(NMe₂)₂ [bis(dimethylamino)dimethylsilane], on two surfaces. The first is bare Ru(0001), and the second is each member in turn"], "method": "Plane-wave PAW DFT, on periodic slabs. Learned potentials quenched any glass and proposed the poses and paths, and r²SCAN+rVV10 refined the lowest, so it gives the structures, bond lengths and charges. The other functionals' energies are single points on those structures, with hybrids only where the slab has a gap. A lower pose or path may exist, and only a few sorts of first reaction were searched. On a layer those were up to three sorts at what is left of the surface, and one attack on the inhibitor.", "known_errors": "Such calculations failed our test of whether they predict a measured selectivity. A kinetic rule, which we fixed beforehand, turned their energies into a call of growth on one surface, on the other, or with no selectivity. It was right for 22 of 50 published cases (44%), where always saying “no selectivity” is right for 25. Of the 25 selective cases it got 6 and had 3 backwards, and it called 9 of the other 25 selective. Where all the functionals agreed it was right for 19 of 38. On 24 further cases it got 11, as does that same guess. This tests the slabs, the energies and that rule together, and says nothing of any one energy's accuracy. The simpler comparisons of rates that are given here weren't tested themselves, and neither they nor the methods' agreement should be read as a forecast of whether or where a film grows. Each surface is one small, ideal patch, which is taken to stay as it is. A rate is that of the most reactive site that was found, however scarce, so a face with few such sites can seem as reactive as one with many. Steps, grain boundaries, dirt, later reactions, the precursor's decomposition in the gas and the growth of nuclei are left out, so a ratio of first steps' rates isn't a film's selectivity. This method's transition states missed our check against measurements: r²SCAN+rVV10 put 18 of 19, mostly of small molecules on silicon and metals, lower against the gas than experiments do, and was off by 0.38 eV on average (76% of their mean size, or 3.7 decades in a rate at 250 °C), and rev-vdW-DF2 by 0.30 eV (59%). A second check judged r²SCAN+rVV10's mean errors by pass marks that we fixed beforehand. Its measurements are mostly of small molecules, and its desorptions mostly of weakly bound ones, near 200 K. The 55 free-energy barriers to desorption from metals were 22% off, mostly too high, which passes, but is no better than guessing one value for all (rev-vdW-DF2 was 30% off, mostly too low, and misses). Without Au and Ag r²SCAN+rVV10's error is 32%, which would miss. The 31 on bare oxides and graphite were 18% off, which passes (rev-vdW-DF2 was 29% off, and misses). The 20 prefactors of desorption were 1.5 decades off, mostly too high, which only just passes, but is no better than guessing one value for all. The 16 free-energy barriers to a first reaction on metals were 26% off, mostly too low, which misses (rev-vdW-DF2 was 26% off, mostly too low, and misses). The 14 free-energy barriers to a layer's decomposition on metals were 51% off, mostly too high, which misses, and is no better than guessing one value for all (rev-vdW-DF2 was 50% off, and misses). The worst was four times too high, in a perfect layer that left its fragments no free site, and 3 more layers gave no value. The 10 chances that a precursor reacts at a collision were 4.2 decades off, too high in 8, which misses, and is no better than guessing one value for all (rev-vdW-DF2 was 4.0 decades off, too high in 8, and misses). About half of those references are our estimates from the dose that saturates a face, whereas the calculation is for its best site. The 12 chances that H₂ or CH₄ reacts at a collision with a metal were 1.6 decades off, too high in 12, which passes (rev-vdW-DF2 was 1.0 decades off, too high in 10, and passes). The 43 full layers' densities were 27% off, which misses. On metals the outcome was right for 42 of 43 molecules that react on heating, and 18 of 27 that leave whole, which misses. Another 5 of its slowest cases hadn't ended. No rate was checked for a precursor of Mo, Ru or Hf, on a native oxide, or for any precursor on a layer.", "definitions": "Energies are electronic ones, in eV, with no zero-point term. A binding energy, a top and a reaction energy count from the surface and the molecule apart, and are negative where they lie lower. A reaction's top is its highest saddle, or what stands in for one, and its products may lie higher still. Its barrier is that top above the whole molecule's bound state, as it's given. No barrier was searched between that state and the gas or a path's start, so the desorption barrier is taken as the binding's size. A reaction's values are those of the site where its path was followed, and its product may lie lower at another. A table of the fastest reaction's rates takes each method's own fastest at each temperature. But on a layer each reaction's way in from the gas was followed too, and gives the top where it's the harder step. A layer's loss counts from the intact layer, with any co-reactant apart. It's that of one of the better-held molecules, so a weaker one may go sooner, and the last ones later. A method that has no value for it is given r²SCAN+rVV10's in the fates. Those and the uptakes are a freshly dosed layer's, before any co-reactant. A star marks what is bound to the surface, and ·H a molecule or ligand that has taken up a hydrogen.", "rates": {"about": "Rates are by transition-state theory, from each named method's energies on r²SCAN+rVV10's structures, with a value for each temperature. The spread is the range of the methods' logarithms. rev-vdW-DF2 and optB88-vdW are close kin, so their agreement shows little. Gases are ideal, with their translation, rigid rotation, symmetry number and spin. Calculated vibrations are r²SCAN+rVV10's harmonic ones, of the whole molecule and of the surface's light atoms that it engages. A small imaginary one counts as real, and any under 50 cm⁻¹ is raised to that. Estimated vibrations come from a rule of ours, which turns a gas's rigid motions into soft vibrations and is fitted to calculated ones, so their prefactors are only typical ones. On 919 calculated states, most of them outside that fit, it misses the free energy's thermal part by 12% on average (about 13-fold in a rate at 280 °C), and by far more with bulky ligands, so it's shifted to match a like calculated state where there is one. For a bulky precursor that is bonded or reacting on an insulator's layer, that shift instead comes from fits of ours to how tightly its structure is held, made on about 4,000 calculated states. With each face left out in turn, they miss those states' thermal part by 5% on average (about threefold in a rate at 250 °C). They're less sure in the most crowded states, and at a top that is no saddle. On a conductor's layer the same fits are used, and are less sure, since they were made on insulators. They're corrected there by half of their mean miss on the clean face, for that precursor or else for others. Every site is taken to cover 0.2 nm², to match the calculated one, to ignore its neighbours and to trap each molecule that strikes it while it's empty. Desorption follows from that by detailed balance. “At once” marks a constant over kT/h, about 10¹³ s⁻¹, where this theory fails and no spread is given. A reaction's rate is how fast an unreacted site is converted for good, if that were its only reaction. A product can fall back until its by-product leaves, or until a further step uses it up, which is assumed to take a second. Only the time that a site spends unreacted is counted, so a rate can exceed that step's. A layer's group that leaves as a molecule counts as lost only once it's in the gas. An H atom that splits off an arriving molecule on a metal is assumed not to return. The rate includes the wait for a molecule, so it can't exceed the collisions, and methods that all reach that limit may still differ on the barrier. Tunnelling, other conformers and a weakly bound molecule's free gliding are left out, so the spread isn't the whole error. These are single steps on an ideal face, and not rates of growth.", "celsius": [150, 250, 350], "pressures_Pa": {"precursor": 10, "inhibitor": 100, "co-reactant": 100}}, "surfaces": {"Ru(0001)": {"is": "bare Ru(0001)", "work_function_eV": {"r²SCAN+rVV10": 5.15}}, "ZrO₂": {"is": "hydroxylated monoclinic ZrO₂(-111), with 4.5 bridging OH per nm²", "note": "Every OH bridges two Zr, whereas half of those on the like face of HfO₂ are terminal, so the two differ in their sites as well as their cation.", "slab's_band_edges_from_the_vacuum_eV": {"r²SCAN+rVV10": {"highest_filled": -6.52, "lowest_empty": -2.09}, "HSE06-D3(BJ)": {"highest_filled": -7.22, "lowest_empty": -1.67}}}}, "precursor_on_the_clean_surfaces": {"Ru(0001)": {"doubts": ["Some of these results are doubtful; see the notes after them."], "whole_molecule": {"shortest_distances_Å": {"its Ru to the face's Ru": 2.56, "its C to the face's Ru": 2.14}, "its_most_stretched_bond": "Ru–C, by 114%", "bader_charge_of_the_bound_molecule_e": -0.38, "binding_energy_eV": {"r²SCAN+rVV10": -3.15, "rev-vdW-DF2": -2.7, "optB88-vdW": -2.62, "spread": "0.53 eV (17%)"}, "vibrations": "calculated", "desorption": {"log10_prefactor_per_second_at_250_C": 18.1, "log10_rate_constant_per_second": {"r²SCAN+rVV10": [-20.3, -13.0, -8.0], "rev-vdW-DF2": [-15.0, -8.6, -4.3], "optB88-vdW": [-14.0, -7.9, -3.7], "spread": [6.3, 5.1, 4.3]}}}, "fastest_reaction_by_r²SCAN+rVV10_at_250_C": {"equation": "Ru(EtCp)₂ → C₁₄H₁₇Ru* + H*, by C–H scission", "doubts": ["Its top is the highest structure on the lowest way through all that DFT's search calculated, and may be no true saddle.", "Some of these results are doubtful; see the notes after them."], "sort": "scission of one of its C–H bonds", "lengths_at_its_top_Å": {"C–H, parting": 1.44}, "bader_charge_of_the_gas's_atoms_at_its_end_e": -0.59, "vibrations": "calculated", "log10_prefactor_per_second_at_250_C": 13.0, "notes_on_the_results": {"doubts": ["An approximate top stands in for its transition state, so its rate is rough.", "On its path the molecule comes near its periodic image, so the values include that contact."]}}, "other_reactions": [{"equation": "Ru(EtCp)₂ → Ru(EtCp)* + EtCp*", "no_result": "DFT followed it, but its top, its product or its rate was unsound, so its values are left out. As calculated it wasn't clearly faster than those that are given, though it might be."}], "notes_on_the_results": {"doubts": ["The bound molecule comes within 2.3 Å of its periodic image, so its energy includes that contact.", "The bound molecule has a bond far longer than in the gas (Ru–C, by 114%), so it's only loosely called whole. Its binding, and the barriers that count from it, are those of a molecule that has already opened or partly come apart."]}}}, "inhibitor_on_the_clean_surfaces": {"Ru(0001)": {"whole_molecule": {"shortest_distances_Å": {"its N to the face's Ru": 2.3}, "its_most_stretched_bond": "Si–N, by 4%", "bader_charge_of_the_bound_molecule_e": 0.05, "binding_energy_eV": {"r²SCAN+rVV10": -2.08, "rev-vdW-DF2": -1.63, "optB88-vdW": -1.66, "spread": "0.45 eV (22%)"}, "vibrations": "calculated", "desorption": {"log10_prefactor_per_second_at_250_C": 20.5, "log10_rate_constant_per_second": {"r²SCAN+rVV10": [-3.6, 1.0, 4.1], "rev-vdW-DF2": [1.7, 5.3, 7.8], "optB88-vdW": [1.4, 5.0, 7.5], "spread": [5.3, 4.3, 3.7]}}}, "fastest_reaction_by_r²SCAN+rVV10_at_250_C": {"equation": "SiMe₂(NMe₂)₂ → C₆H₁₇N₂Si* + H*, by C–H scission", "doubts": ["Some of these results are doubtful; see the notes after them."], "sort": "scission of one of its C–H bonds", "lengths_at_its_top_Å": {"C–H, parting": 1.42}, "bader_charge_of_the_gas's_atoms_at_its_end_e": -0.55, "reaction_energy_eV": {"r²SCAN+rVV10": -2.75, "rev-vdW-DF2": -2.23, "optB88-vdW": -2.15, "spread": "0.60 eV (22%)"}, "vibrations": "calculated", "log10_prefactor_per_second_at_250_C": 12.3, "notes_on_the_results": {"doubts": ["Its reaction energy is that of a lower form of the product, to which no way was calculated."]}}, "other_reactions": [{"equation": "SiMe₂(NMe₂)₂ → SiMe₂(NMe₂)* + NMe₂*", "r²SCAN+rVV10": {"reaction_energy_eV": -2.41}, "notes_on_the_results": {"doubts": ["At 250 °C its product mostly falls back."]}}]}, "ZrO₂": {"cell": "1.33 nm², 126 atoms before the gas, 1×1 k-points and 540 eV", "doubts": ["Some of these results are doubtful; see the notes after them."], "whole_molecule": {"shortest_distances_Å": {"its N to the face's Zr": 2.59}, "its_most_stretched_bond": "Si–N, by 4%", "bader_charge_of_the_bound_molecule_e": 0.07, "binding_energy_eV": {"r²SCAN+rVV10": -1.58, "rev-vdW-DF2": -1.29, "optB88-vdW": -1.58, "HSE06-D3(BJ)": -1.77, "ωB97M-V": -1.74, "spread": "0.48 eV (30%)"}, "vibrations": "calculated", "desorption": {"log10_prefactor_per_second_at_250_C": 21.0, "log10_rate_constant_per_second": {"r²SCAN+rVV10": [3.9, 7.2, 9.4], "rev-vdW-DF2": [7.5, 10.1, 11.8], "optB88-vdW": [4.0, 7.3, 9.5], "HSE06-D3(BJ)": [1.7, 5.4, 7.9], "ωB97M-V": [2.0, 5.7, 8.1], "spread": [5.8, 4.7, 3.9]}}}, "fastest_reaction_by_r²SCAN+rVV10_at_250_C": {"equation": "O–H* + SiMe₂(NMe₂)₂ → O–SiMe₂(NMe₂)* + HNMe₂", "sort": "exchange of its NMe₂ with the face's O–H", "lengths_at_its_top_Å": {"O–H, parting": 1.67, "H–N, forming": 1.05, "Si–O, forming": 2.52}, "reaction_energy_with_the_by_product_in_the_gas_eV": {"r²SCAN+rVV10": -1.55, "rev-vdW-DF2": -1.38, "optB88-vdW": -1.57, "HSE06-D3(BJ)": -1.8, "ωB97M-V": -1.6, "spread": "0.42 eV (27%)"}, "desorption_barrier_of_the_by_product_eV": {"r²SCAN+rVV10": 0.46, "rev-vdW-DF2": 0.35, "optB88-vdW": 0.48, "HSE06-D3(BJ)": 0.49, "ωB97M-V": 0.48, "spread": "0.14 eV (30%)"}, "vibrations": "calculated", "log10_prefactor_per_second_at_250_C": 13.6}, "other_reactions": [{"equation": "SiMe₂(NMe₂)₂ → SiMe₂(NMe₂)* + NMe₂*", "doubts": ["Some of these results are doubtful; see the notes after them."], "r²SCAN+rVV10": {"reaction_energy_eV": -1.2}, "notes_on_the_results": {"doubts": ["A path with a saddle 0.11 eV lower was passed over, for its poorer product or its other stages.", "Its reaction energy is that of a lower form of the product, to which no way was calculated."]}}], "notes_on_the_results": {"doubts": ["The face has rearranged under the bound molecule, in that 1 of its Zr–O bonds parted. The binding includes that, and no barrier to it was searched for."]}}}, "inhibitor_layers": {"Ru(0001)": {"form": "a layer of SiC₆H₁₇N₂ from SiMe₂(NMe₂)₂, held by C–Ru and N–Ru bonds (SiMe₂(NMe₂)₂ → SiC₆H₁₇N₂* + ½ H₂)", "molecules_in_the_cell": 3, "molecules_per_nm2": 1.9, "height_Å": 5.5, "bonds_to_the_face": {"C–Ru": {"for_each_molecule": 1.7, "mean_Å": 2.22}, "N–Ru": {"for_each_molecule": 1.3, "mean_Å": 2.29}}, "share_of_the_face_hidden_from_above": 0.93, "widest_opening_from_above_Å": 1.3, "widest_opening_with_one_missing_Å": 5.4, "energy_of_adding_the_first_eV": {"r²SCAN+rVV10": -2.2, "rev-vdW-DF2": -1.79, "optB88-vdW": -1.77, "spread": "0.43 eV (20%)"}, "loss_by_heat": {"equation": "C₆H₁₇N₂Si* → CH₂* + C₅H₁₅N₂Si*", "doubts": ["Only the scission of one of each molecule's Si–C bonds was searched. Its other bonds may part far sooner.", "Some of these results are doubtful; see the notes after them."], "reaction_energy_eV": {"r²SCAN+rVV10": -0.59, "rev-vdW-DF2": -0.53, "optB88-vdW": -0.32, "spread": "0.27 eV (46%)"}, "vibrations": "calculated and estimated", "log10_rate_of_crossing_its_top_per_molecule_per_second": {"r²SCAN+rVV10": [10.8, 11.1, 11.4], "rev-vdW-DF2": [10.8, 11.2, 11.4], "optB88-vdW": [8.9, 9.6, 10.1], "spread": [1.9, 1.6, 1.3]}, "notes_on_the_results": {"doubts": ["By r²SCAN+rVV10 at 250 °C its product mostly falls back, so its rate of crossing is an upper limit on its decomposing by this path.", "In C₆H₁₇N₂Si* → CH₂* + C₅H₁₅N₂Si* nothing was followed to the gas. Its products were reached by no joined path, and may still lie far above their lowest places. So the molecule may decompose nearly as fast as it crosses that top.", "Its reaction energy is that of a lower form of the product, to which no way was calculated."]}}, "loss_by_H₂": {"equation": "C₆H₁₇N₂Si* + H₂ → SiMe₂(NMe₂)₂ + H*", "doubts": ["Some of these results are doubtful; see the notes after them."], "reaction_energy_with_the_by_product_in_the_gas_eV": {"r²SCAN+rVV10": 0.63, "rev-vdW-DF2": 0.38, "optB88-vdW": 0.56, "spread": "0.25 eV (40%)"}, "vibrations": "calculated", "notes_on_the_results": {"doubts": ["The layer is crowded, in that its weakest molecule gains 1.4 eV less than a lone one in r²SCAN+rVV10. Any one molecule's loss can relieve that, so a fast loss may only thin the layer."]}}}, "ZrO₂": {"form": "a layer of SiC₄H₁₂N from SiMe₂(NMe₂)₂, held by Si–O and N–Zr bonds, in place of some of the face's H (SiMe₂(NMe₂)₂ + H* → SiC₄H₁₂N* + C₂H₇N)", "molecules_in_the_cell": 3, "molecules_per_nm2": 2.3, "height_Å": 4.0, "bonds_to_the_face": {"Si–O": {"for_each_molecule": 1.0, "mean_Å": 1.61}, "N–Zr": {"for_each_molecule": 1.0, "mean_Å": 2.64}}, "share_of_the_face_hidden_from_above": 0.89, "widest_opening_from_above_Å": 1.6, "widest_opening_with_one_missing_Å": 6.4, "face's_protons_left_in_the_cell": {"O–H": 3}, "energy_of_adding_the_first_eV": {"r²SCAN+rVV10": -1.61, "rev-vdW-DF2": -1.39, "optB88-vdW": -1.58, "HSE06-D3(BJ)": -1.72, "ωB97M-V": -1.71, "spread": "0.33 eV (20%)"}, "loss_by_heat": {"equation": "C₄H₁₂NOSi* + H* → C₄H₁₃NOSi", "doubts": ["Some of these results are doubtful; see the notes after them."], "note": "In r²SCAN+rVV10 its top is crossed far faster than this, and the rate is set by the escape of what leaves.", "reaction_energy_with_the_by_product_adsorbed_eV": {"r²SCAN+rVV10": 0.81, "rev-vdW-DF2": 0.76, "optB88-vdW": 0.81, "HSE06-D3(BJ)": 0.78, "ωB97M-V": 0.87, "spread": "0.11 eV (14%)"}, "reaction_energy_with_the_by_product_in_the_gas_eV": {"r²SCAN+rVV10": 2.8, "rev-vdW-DF2": 2.45, "optB88-vdW": 2.79, "HSE06-D3(BJ)": 2.96, "ωB97M-V": 3.06, "spread": "0.61 eV (22%)"}, "vibrations": "calculated", "log10_rate_per_molecule_per_second": {"r²SCAN+rVV10": [-11.5, -5.4, -1.2], "rev-vdW-DF2": [-7.3, -2.0, 1.6], "optB88-vdW": [-11.4, -5.3, -1.2], "HSE06-D3(BJ)": [-13.4, -6.9, -2.5], "ωB97M-V": [-14.6, -7.9, -3.3], "spread": [7.3, 5.9, 4.9]}, "notes_on_the_results": {"doubts": ["Its saddle is very loose, or another motion's."]}}, "loss_by_H₂": {"equation": "C₄H₁₂NSi* + H₂ → C₄H₁₃NSi + H*", "doubts": ["Some of these results are doubtful; see the notes after them."], "reaction_energy_with_the_by_product_in_the_gas_eV": {"r²SCAN+rVV10": 2.15, "rev-vdW-DF2": 1.95, "optB88-vdW": 2.26, "HSE06-D3(BJ)": 2.3, "ωB97M-V": 2.28, "spread": "0.35 eV (16%)"}, "vibrations": "calculated", "notes_on_the_results": {"doubts": ["Its saddle is that of one stage of the reaction, and wasn't joined to the reactants and the product, so a higher one may lie on the way."]}}}}, "precursor_on_a_full_layer": {"Ru(0001)": {"note": "These take the layer as given, though r²SCAN+rVV10 doesn't show it to stay at 150 or 250 or 350 °C.", "cell": "1.57 nm², with 178 atoms in the slab and its layer, 2×2 k-points and a cutoff of 510 eV", "not_searched": ["The clean face's reaction Ru(EtCp)₂ → Ru(EtCp)* + EtCp* wasn't searched here."], "whole_molecule": {"shortest_distances_Å": {"its H to an inhibitor's N": 2.49}, "height_of_its_Ru_above_the_undisturbed_layer's_highest_heavy_atom_Å": 1.5, "bader_charge_of_the_bound_molecule_e": 0.01, "binding_energy_eV": {"r²SCAN+rVV10": -0.79, "rev-vdW-DF2": -0.65, "optB88-vdW": -0.9, "spread": "0.25 eV (32%)"}, "vibrations": "estimated", "desorption": {"log10_prefactor_per_second_at_250_C": 18.2, "log10_rate_constant_per_second": {"r²SCAN+rVV10": [10.2, 11.7, 12.8], "rev-vdW-DF2": [11.9, "at once", "at once"], "optB88-vdW": [8.8, 10.6, 11.8], "spread": [3.1, null, null]}}}, "fastest_reaction_by_r²SCAN+rVV10_at_250_C": {"equation": "Ru(EtCp)₂ → C₁₄H₁₇Ru* + H*, by C–H scission", "doubts": ["Some of these results are doubtful; see the notes after them."], "sort": "scission of one of its C–H bonds", "lengths_at_its_top_Å": {"C–H, parting": 1.52}, "reaction_energy_eV": {"r²SCAN+rVV10": -0.4, "rev-vdW-DF2": -0.16, "optB88-vdW": -0.4, "spread": "0.24 eV (60%)"}, "vibrations": "estimated", "log10_prefactor_per_second_at_250_C": 12.9, "notes_on_the_results": {"doubts": ["By r²SCAN+rVV10 at 250 °C its H could return within a second, so its rate holds only if that H is carried off.", "Its saddle wasn't followed down to the reactants and the products.", "The search moved inhibitors by up to 1.6 Å across the face, and the energies include that. No barrier to those moves was calculated, so the layer may block more than this shows."]}}}, "ZrO₂": {"cell": "1.33 nm², with 177 atoms in the slab and its layer, 1×1 k-points and a cutoff of 540 eV", "not_searched": ["The clean face's reaction Ru(EtCp)₂ → Ru(EtCp)* + EtCp* wasn't searched here."], "whole_molecule": {"shortest_distances_Å": {"its C to an inhibitor's H": 2.6}, "height_of_its_Ru_above_the_undisturbed_layer's_highest_heavy_atom_Å": 3.6, "bader_charge_of_the_bound_molecule_e": -0.01, "binding_energy_eV": {"r²SCAN+rVV10": -0.58, "rev-vdW-DF2": -0.53, "optB88-vdW": -0.78, "HSE06-D3(BJ)": -0.65, "ωB97M-V": -0.67, "spread": "0.25 eV (43%)"}, "vibrations": "estimated", "desorption": {"log10_rate_constant_per_second": {"r²SCAN+rVV10": [12.6, "at once", "at once"], "rev-vdW-DF2": ["at once", "at once", "at once"], "optB88-vdW": [10.2, 11.8, 12.8], "HSE06-D3(BJ)": [11.8, "at once", "at once"], "ωB97M-V": [11.6, 12.9, "at once"]}}}, "notes_on_the_results": {"doubts": ["The search met a form of the layer that lies 0.27 eV below the one that it was given, and its energies count from that."]}}}, "precursor_on_a_layer_with_one_molecule_missing": {"Ru(0001)": {"note": "These take the layer as given, though r²SCAN+rVV10 doesn't show it to stay at 150 or 250 or 350 °C.", "cell": "1.57 nm², with 152 atoms in the slab and its layer, 2×2 k-points and a cutoff of 510 eV", "not_searched": ["No further reaction was searched, since in the learned potential the precursor reacts freely with the face itself."], "whole_molecule": {"shortest_distances_Å": {"its H to the face's Ru": 2.92}, "height_of_its_Ru_above_the_undisturbed_layer's_highest_heavy_atom_Å": 0.3, "bader_charge_of_the_bound_molecule_e": -0.09, "binding_energy_eV": {"r²SCAN+rVV10": -1.18, "rev-vdW-DF2": -1.0, "optB88-vdW": -1.32, "spread": "0.32 eV (27%)"}, "vibrations": "estimated", "desorption": {"log10_prefactor_per_second_at_250_C": 18.2, "log10_rate_constant_per_second": {"r²SCAN+rVV10": [5.5, 8.0, 9.6], "rev-vdW-DF2": [7.6, 9.7, 11.0], "optB88-vdW": [3.8, 6.6, 8.5], "spread": [3.8, 3.1, 2.5]}}}, "fastest_reaction_by_r²SCAN+rVV10_at_250_C": {"equation": "Ru(EtCp)₂ → C₁₄H₁₇Ru* + H*, by C–H scission", "doubts": ["Some of these results are doubtful; see the notes after them."], "sort": "scission of one of its C–H bonds", "lengths_at_its_top_Å": {"C–H, parting": 1.43}, "reaction_energy_eV": {"rev-vdW-DF2": -0.75, "optB88-vdW": -1.08}, "vibrations": "estimated", "log10_prefactor_per_second_at_250_C": 13.2, "notes_on_the_results": {"doubts": ["By r²SCAN+rVV10 at 250 °C its H could return within a second, so its rate holds only if that H is carried off.", "Its saddle wasn't followed down to the reactants and the products."]}}}, "ZrO₂": {"cell": "1.33 nm², with 160 atoms in the slab and its layer, 1×1 k-points and a cutoff of 540 eV", "not_searched": ["The clean face's reaction Ru(EtCp)₂ → Ru(EtCp)* + EtCp* wasn't searched here."], "whole_molecule": {"shortest_distances_Å": {"its C to the face's Zr": 3.24}, "height_of_its_Ru_above_the_undisturbed_layer's_highest_heavy_atom_Å": 0.8, "bader_charge_of_the_bound_molecule_e": 0.01, "binding_energy_eV": {"r²SCAN+rVV10": -1.18, "rev-vdW-DF2": -1.0, "optB88-vdW": -1.4, "HSE06-D3(BJ)": -1.35, "ωB97M-V": -1.34, "spread": "0.40 eV (34%)"}, "vibrations": "estimated", "desorption": {"log10_prefactor_per_second_at_250_C": 18.2, "log10_rate_constant_per_second": {"r²SCAN+rVV10": [5.5, 8.0, 9.6], "rev-vdW-DF2": [7.6, 9.7, 11.0], "optB88-vdW": [2.9, 5.9, 7.8], "HSE06-D3(BJ)": [3.5, 6.3, 8.2], "ωB97M-V": [3.6, 6.4, 8.3], "spread": [4.7, 3.8, 3.2]}}}, "fastest_reaction_by_r²SCAN+rVV10_at_250_C": {"equation": "O–H* + Ru(EtCp)₂ → O–Ru(EtCp)* + EtCpH", "sort": "exchange of its EtCp with the face's O–H", "lengths_at_its_top_Å": {"O–H, parting": 1.25, "H–C, forming": 1.37, "Ru–O, forming": 2.26}, "reaction_energy_with_the_by_product_in_the_gas_eV": {"r²SCAN+rVV10": 0.85, "rev-vdW-DF2": 0.88, "optB88-vdW": 0.58, "HSE06-D3(BJ)": 0.81, "ωB97M-V": 1.05, "spread": "0.47 eV (55%)"}, "vibrations": "estimated", "log10_prefactor_per_second_at_250_C": 12.3}}}, "comparison": {"about": "These are calculated steps on ideal slabs, and no forecast of whether or where a film grows, even where the methods agree. A rule that we built on such steps called 22 of 50 published cases of selective deposition rightly (44%), where always saying “no selectivity” gets 25. What follows comes from the same states as the rates above. The precursor's uptake is how often an empty site gains it for at least a second. Where the bound molecule stays that long, every collision is assumed to count, less any that a calculated saddle before that state turns back. Otherwise it's the collisions times the chance of its likeliest reaction that leaves its central atom there. It has a range where a product can fall back or carry that atom off, or where the whole molecule, if it ignored its neighbours, would fill most sites but leaves within a second, as the further step that uses that state up takes a second or no time. Where r²SCAN+rVV10 has a by-product leave within that second, its calculated exit is the further step, and gives no range. By our own criterion the inhibitor stays where a lone molecule takes the layer's form within 100 s at 100 Pa, and then can't return to the gas within a second. A form that loses an H to a metal, or an acidic one to a bare metallic nitride's N or a metal's adsorbed O (whose hop to the metal is assumed), stays instead unless it's over 0.2 eV uphill in free energy, with that H adsorbed or gone as H₂ at 0.1 Pa, and always where we lack the H's energy. The layer is then taken to be complete, unless heat removes one of its molecules, or takes one over the top of a scission on a metal (other than a β hydrogen's), within a second, which may only thin it, and the precursor then has no rate. Nor has it where a form that wouldn't last crosses such a top, or loses one of two fragments other than H, sooner than it returns to the gas. Otherwise, where no form stays the surface is taken to be clean, though a few molecules may still break there, and where only another form does, whose layer wasn't calculated, the precursor has no rate. A layer is full by our own cut-off on what a further molecule gains, and a missing molecule's site is as it was before the inhibitor came. Further bonds, cross-links and reactions of a molecule's leftover ligands are left out, and only a few sorts of loss were searched. A form that has given off a by-product is assumed not to return, though on a hydroxylated oxide it might, by taking a neighbouring OH's proton.", "the_inhibitor's_fate": {"Ru(0001)": {"note": "These leave out a possible way of decomposing, which wasn't searched.", "r²SCAN+rVV10": ["thins or decomposes", "thins or decomposes", "thins or decomposes"], "rev-vdW-DF2": ["thins or decomposes", "thins or decomposes", "thins or decomposes"], "optB88-vdW": ["thins or decomposes", "thins or decomposes", "thins or decomposes"]}, "ZrO₂": {"r²SCAN+rVV10": ["stays", "stays", "stays"], "rev-vdW-DF2": ["stays", "stays", "thins or decomposes"], "optB88-vdW": ["stays", "stays", "stays"], "HSE06-D3(BJ)": ["stays", "stays", "stays"], "ωB97M-V": ["stays", "stays", "stays"]}}, "log10_of_the_precursor's_uptake_on_Ru(0001)_over_that_on_ZrO₂": {"without the inhibitor": {"r²SCAN+rVV10": [15.7, 13.8, 12.5], "rev-vdW-DF2": [16.9, 14.8, 13.3], "optB88-vdW": [12.7, 11.4, 10.4], "spread": [4.2, 3.4, 2.9]}}, "at_250_C": {"the inhibitor": "By r²SCAN+rVV10, on Ru(0001) the inhibitor thins or decomposes, and on ZrO₂ it stays. On Ru(0001) heat breaks up a better-held molecule of the layer in very roughly 10^-11 s (C₆H₁₇N₂Si* → CH₂* + C₅H₁₅N₂Si*, -0.6 eV), though its fragments may rejoin. What that leaves can differ from the calculated gap. On Ru(0001) H₂ removes a better-held molecule of the layer in about 10^-2 s (C₆H₁₇N₂Si* + H₂ → SiMe₂(NMe₂)₂ + H*, +0.6 eV), which may only thin it, as it's crowded. What that leaves can differ from the calculated gap. On ZrO₂ each of its molecules keeps a reactive group on its Si, whose further reactions are left out.", "without the inhibitor": "By r²SCAN+rVV10, on Ru(0001) the precursor binds by 3.2 eV and stays, and is assumed to be taken up at every collision, which is an upper limit, as any barrier on its way in is left out. On Ru(0001) its bound state already has a bond far longer than in the gas, and so is partly reacted. On ZrO₂ the precursor is taken up by reacting (O–H* + Ru(EtCp)₂ → O–Ru(EtCp)* + EtCpH), at about 10^-10 s⁻¹. On ZrO₂ part of that reaction's way has no calculated top, so the rate may be too high. Its calculated uptake is at least tenfold faster on Ru(0001) by all 3 methods."}}}